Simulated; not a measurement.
{"formula": "Mn2CoZn", "space_group": "P4mm", "property": "Bader charges", "method": {"name": "r²SCAN, with Bader's analysis of the density", "program": "our DFT code", "known_error": "In our tests on over 100 crystals, our DFT code's and VASP's mean charges of an element differed by 0.01 e in the median, and by about 0.3 e at most, in perchlorates, where our DFT code's match a calculation with all the electrons."}, "notes": ["A Bader charge is not an oxidation state: in a salt it's usually smaller, and in an alloy it also counts how the atoms share the space.", "Our own script averages the atoms' charges, and gives any maximum of the density on a bond between two like atoms of a non-metal or metalloid to those atoms.", "Electrons between the atoms, as in an electride, count as an atom's unless the density has a maximum there.", "The remaining notes are on the crystal's structure and ground state.", "r²SCAN puts the magnetic metals Cr, Fe and Co too low in energy beside many of their compounds, so one that has been made can seem unstable, most of all where that element is among its competing phases.", "r²SCAN can give a metal moments that are too large, or that the real one lacks, and can choose the wrong order.", "r²SCAN's large moments on Mn made several metals' volumes over 5% too large in our tests."], "caution": "The crystal's structure or ground state is in some doubt; see the notes after the results.", "structure": {"cell": {"a": 3.008, "c": 5.759}, "sites": [["Mn", "1a", 0, 0, 0], ["Mn", "1b", 0.5, 0.5, 0.263], ["Co", "1a", 0, 0, 0.4938], ["Zn", "1b", 0.5, 0.5, 0.723]], "relaxed_in": "r²SCAN", "starting_structure": "a calculated one from the Alexandria database"}, "values": {"mean_charges_e": {"Mn": 0.28, "Co": -0.35, "Zn": -0.2}, "mean_basin_volumes_Å3": {"Mn": 12.7, "Co": 13.1, "Zn": 13.6}}, "ground_state": {"method": "r²SCAN", "program": "our DFT code", "energy_above_hull_meV_per_atom": 77, "magnetic_order": "ferrimagnetic", "kind_of_order_is_decided_in_this_method": false}, "notes_on_the_results": {"notes": ["The remaining notes are on the crystal's structure and ground state.", "The magnetic order is undecided, since the lowest states are too close to rank with confidence."]}, "run_times": {"this_property": ["Our DFT code, r²SCAN single point with Bader charges (4 atoms, 3,872 k-points, spin-polarised): 1.8 min on 4 vCPUs (AMD EPYC)."]}}